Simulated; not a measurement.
{"series": "P in place of the X (X is the site's own atom), at the dangling bond that H113 leaves in a stack of SiO₂ on Si(001) (model 3), and in stacks of the same bonding, by the channel's share of Ge", "what_changes": "the channel's share of Ge", "about": "These values are gathered from the members' own records, and the series may have further members that aren't given here. A pair of members is compared in the methods that have both. The methods disagree on it if two put it in opposite orders, each by more than any stated margin, and it's otherwise too close to tell if one is within that margin. Signs are counted likewise. A percentage is null where the mean size is within the margin. Agreement between methods doesn't show that they're right.", "quantities": [{"quantity": "the energy that passivation takes up, in eV, with atoms exchanged with their elements and the Fermi level at mid-gap in the material that each member names", "methods_and_checks": [{"for": ["25%: a dangling bond on Si, backed by three O, with Si₀.₇₅Ge₀.₂₅"], "about": "Plane-wave PAW DFT, with waves that fade out about a cutoff of 510 eV and end at 561, the one k-point (¼, ¼, ¼) and 0.01 eV of Gaussian smearing. The meta-GGA r²SCAN and the screened hybrid HSE06 each relaxed all the atoms, at a fixed lattice. The learned potential PET-MAD proposed the forms. Each defect is in its lowest held charge, and a group such as OH is whole unless a note says otherwise. A layer's band edges are calculated apart, in the same functional on a k-mesh, and lined up by the potential at its inner atoms. They are the bulk material's, and lack a thin layer's confinement, though a monolayer's are those of the lone sheet. A crystal's have r²SCAN's shift from spin–orbit coupling, which nothing else has, and a glass's lie in the tails of its bands. Against 10 measured activation energies of H₂'s reaction with dangling bonds and of the H's loss, with zero-point terms, HSE06 was 0.35 eV off on average (16% of their size). That missed our marks, but beat predicting no change between like cases. The others' mean misses were: HISS 0.36 eV (17%), r²SCAN 0.39 eV (18%). At the Si and Ge of a channel, its barriers counted from H₂ in the gas were on average 0.33 eV too low (21%), and its energies to free an H atom 0.48 eV too high (18%). Some of the measured barriers count from H₂ dissolved in the oxide, which could move that first error by 0.1 eV (6%) either way. Those are all in Si, SiGe, SiC or SiO₂, and no other material's, passivant's or step's energy was checked. r²SCAN's anharmonic X–H stretches were on average 2.6% from 12 measured ones, some of them on free surfaces. That failed our check, as it did no better between like cases than predicting no change. Against 10 measured levels of dangling bonds at Si and SiC under SiO₂, HSE06 was 0.58 eV off on average (28% of the gap). That failed our check, as it did no better between like cases than predicting no change. On Si its +1/0 levels were on average 0.31 eV too low (28%), and its 0/−1 levels 0.13 eV too high (12%). On SiC those of a C adatom over a second-layer C, which may not be the measured centre, were 2.01 eV too high (62%). Against 46 measured levels of main-group defects in bulk crystals, placed in the middle of such stacks' channels, HSE06 gave a value for 43, and was 0.13 eV off on average (7% of the gap). That missed our marks, but beat predicting no change between like cases. Against 24 measured levels of transition metals placed likewise, HSE06 was 0.18 eV off on average (13% of the gap). That passed our check. Against 9 measured levels in insulators, which are less surely assigned, HSE06 gave a value for 7, and was 0.54 eV off on average (8% of the insulator's calculated gap), mostly too low. That missed our marks, but beat predicting no change between like cases. Against 36 measured valence offsets at insulators, HSE06 was 0.73 eV off on average (36% of their size), mostly too low. That missed our marks, but beat predicting no change between like cases. HSE06's isotropic hyperfine couplings were a median of 22% from 9 measured ones. That missed our marks, but beat predicting no change between like cases. On SiO₂ on strained Si₀.₇₅Ge₀.₂₅(001): The disorder of so small a cell leaves a built-in field of about 0.5 V/nm in the film, in HSE06, which shifts its levels with depth. The alloy's order has two planes of pure Si and two of half Ge in turn, which a trend with depth will follow. The three planes beside interface 2 have no Ge."}, {"for": ["50%: a dangling bond on Si, backed by three O, with Si₀.₅Ge₀.₅"], "about": "Plane-wave PAW DFT, with waves that fade out about a cutoff of 510 eV and end at 561, the one k-point (¼, ¼, ¼) and 0.01 eV of Gaussian smearing. The meta-GGA r²SCAN and the screened hybrid HSE06 each relaxed all the atoms, at a fixed lattice. The learned potential PET-MAD proposed the forms. Each defect is in its lowest held charge, and a group such as OH is whole unless a note says otherwise. A layer's band edges are calculated apart, in the same functional on a k-mesh, and lined up by the potential at its inner atoms. They are the bulk material's, and lack a thin layer's confinement, though a monolayer's are those of the lone sheet. A crystal's have r²SCAN's shift from spin–orbit coupling, which nothing else has, and a glass's lie in the tails of its bands. Against 10 measured activation energies of H₂'s reaction with dangling bonds and of the H's loss, with zero-point terms, HSE06 was 0.35 eV off on average (16% of their size). That missed our marks, but beat predicting no change between like cases. The others' mean misses were: HISS 0.36 eV (17%), r²SCAN 0.39 eV (18%). At the Si and Ge of a channel, its barriers counted from H₂ in the gas were on average 0.33 eV too low (21%), and its energies to free an H atom 0.48 eV too high (18%). Some of the measured barriers count from H₂ dissolved in the oxide, which could move that first error by 0.1 eV (6%) either way. Those are all in Si, SiGe, SiC or SiO₂, and no other material's, passivant's or step's energy was checked. r²SCAN's anharmonic X–H stretches were on average 2.6% from 12 measured ones, some of them on free surfaces. That failed our check, as it did no better between like cases than predicting no change. Against 10 measured levels of dangling bonds at Si and SiC under SiO₂, HSE06 was 0.58 eV off on average (28% of the gap). That failed our check, as it did no better between like cases than predicting no change. On Si its +1/0 levels were on average 0.31 eV too low (28%), and its 0/−1 levels 0.13 eV too high (12%). On SiC those of a C adatom over a second-layer C, which may not be the measured centre, were 2.01 eV too high (62%). Against 46 measured levels of main-group defects in bulk crystals, placed in the middle of such stacks' channels, HSE06 gave a value for 43, and was 0.13 eV off on average (7% of the gap). That missed our marks, but beat predicting no change between like cases. Against 24 measured levels of transition metals placed likewise, HSE06 was 0.18 eV off on average (13% of the gap). That passed our check. Against 9 measured levels in insulators, which are less surely assigned, HSE06 gave a value for 7, and was 0.54 eV off on average (8% of the insulator's calculated gap), mostly too low. That missed our marks, but beat predicting no change between like cases. Against 36 measured valence offsets at insulators, HSE06 was 0.73 eV off on average (36% of their size), mostly too low. That missed our marks, but beat predicting no change between like cases. HSE06's isotropic hyperfine couplings were a median of 22% from 9 measured ones. That missed our marks, but beat predicting no change between like cases. For SiO₂ on strained Si₀.₅Ge₀.₅(001), the HSE06 barrier for electrons from Si₀.₅Ge₀.₅ into amorphous SiO₂, as a mean over its interfaces, is 0.70 eV (23%) under one laboratory's measurement. On SiO₂ on strained Si₀.₅Ge₀.₅(001): The disorder of so small a cell leaves a built-in field of about 0.5 V/nm in the film, in HSE06, which shifts its levels with depth."}], "members": [{"member": "25%: a dangling bond on Si, backed by three O, with Si₀.₇₅Ge₀.₂₅", "note": "Bare: In r²SCAN the search found a lower electronic state for charge −1, whose energy is given without a relaxation of its own. Bare: In charge 0 the atoms ended in different forms in HSE06 and r²SCAN, so part of their difference is one of structure.", "HSE06": 0.85, "HISS": 1.01, "r²SCAN": 1.07}, {"member": "50%: a dangling bond on Si, backed by three O, with Si₀.₅Ge₀.₅", "HSE06": 0.84, "HISS": 1.0, "r²SCAN": 1.07}], "agreement": {"margin": 0.05, "all methods": {"on_each_member's_sign": {"agree": 2, "disagree": 0}, "on_each_pair's_order": {"agree": 0, "disagree": 0, "too_close_to_tell": 1}}, "HISS against HSE06": {"on_each_member's_sign": {"agree": 2, "disagree": 0}, "on_each_pair's_order": {"agree": 0, "disagree": 0, "too_close_to_tell": 1}, "mean_difference": 0.16, "mean_absolute_difference_as_percent_of_the_mean_size": 18.9, "mean_absolute_difference_in_changes_between_members_as_percent_of_their_mean_size": null}, "r²SCAN against HSE06": {"on_each_member's_sign": {"agree": 2, "disagree": 0}, "on_each_pair's_order": {"agree": 0, "disagree": 0, "too_close_to_tell": 1}, "mean_difference": 0.225, "mean_absolute_difference_as_percent_of_the_mean_size": 26.6, "mean_absolute_difference_in_changes_between_members_as_percent_of_their_mean_size": null}}}]}